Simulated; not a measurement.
{"title": "Rh dissolved in hexagonal NbN", "series": ["Guests in hexagonal NbN, between the sites", "Guests in hexagonal NbN, on the N site", "Guests in hexagonal NbN, on the Nb site", "Rh in conducting nitrides, between the sites", "Rh in conducting nitrides, on a metal's site", "Rh in conducting nitrides, on a non-metal's site"], "method": "Plane-wave PAW DFT in our DFT code, in a neutral periodic cell of the ideal crystal, of fixed size, at 0 K, with no zero-point energy or spin–orbit coupling. The learned potentials PET-MAD-S 1.6 and PET-OMat-S 1.0 proposed starting structures, and give none of the values. r²SCAN relaxed them with quicker settings: a 2×2×2 k-mesh, a smearing of 0.2 eV, coarser grids, larger cores for a host's late metals, and plane waves that fade out around 390 eV. r²SCAN's energies are single points at those structures, on a 6×6×6 mesh (interpolated from a coarser one) with that cutoff at 510 eV and a search for lower electronic and magnetic states, and are extrapolated from a smearing of 0.1 eV to none. PBEsol, RPBE and optB86b-vdW gave single points on the coarse mesh, with spin only where r²SCAN has moments and with those structures stretched to each one's own lattice, and take r²SCAN's correction for the mesh.", "definitions": "A solution energy is that of putting one guest atom in the crystal, and is positive where that costs energy. The guest comes from face-centred cubic Rh. A removed host atom goes to a reservoir at either of two limits. Each is where the host meets that pure element (body-centred cubic Nb; N₂ gas) or, if that comes first, where the other element's vacancies cost nothing. Each method has its own limits, which are named as in r²SCAN. These are outer bounds, which ignore antisites, the host's other compounds and any that the guest would form. A relaxation volume is by how much the defect would swell the crystal at a fixed shape (which the bulk modulus also assumes), from the cell's pressure. The strain energy is roughly what that swelling would take off the solution energy, and hasn't been taken off. A route's highest saddle includes the making of any vacancy, and so is its activation energy in equilibrium, along its easiest direction. Routes and sites that aren't listed aren't compared, and may be lower.", "known_errors": "These solution energies haven't been checked against measurements. Interstitials' barriers in compounds haven't been checked against measurements. In compounds, activation energies were on average 51% off the measured ones, and 9 of 10 were too high. That misses our mark for the values. In tests, a final mesh 1.6 times as dense moved 9 solution energies by 0.03 eV on average (0.9% of their size, and 0.06 eV at most). Cells of twice the size moved 15 solution energies by 0.05 eV on average (1.4% of their size, and 0.19 eV at most). VASP in our DFT code's place moved 9 solution energies by 0.01 eV on average (0.3% of their size, and 0.03 eV at most).", "doubts": ["Some of these results are doubtful; see the notes after them."], "host": {"name": "hexagonal NbN", "structure": "WC type", "space_group": "P-6m2 (187)", "r²SCAN lattice constants, Å": [2.953, 2.953, 2.876], "r²SCAN bulk modulus, GPa": 332, "supercell": "128 sites, at least 11.5 Å from their images", "formation energy, eV per atom": {"r²SCAN": -1.33, "PBEsol": -1.33, "RPBE": -0.95, "optB86b-vdW": -1.34}, "r²SCAN mean Bader charges, e": {"Nb": 1.59, "N": -1.59}, "r²SCAN chemical potentials, in eV from the pure elements'": {"Nb-rich": {"Nb": 0.0, "N": -2.66}, "N-rich": {"Nb": -2.66, "N": 0.0}}}, "sites": {"on the Nb site": {"solution energy, eV": {"against pure Nb": {"r²SCAN": 3.88, "PBEsol": 3.71, "RPBE": 3.48, "optB86b-vdW": 3.72}, "Nb-rich": {"r²SCAN": 3.88, "PBEsol": 3.71, "RPBE": 3.48, "optB86b-vdW": 3.72}, "N-rich": {"r²SCAN": 1.22, "PBEsol": 1.05, "RPBE": 1.57, "optB86b-vdW": 1.05}}, "agreement": "r²SCAN, PBEsol, RPBE and optB86b-vdW put its value against pure Nb from 3.48 to 3.88 eV, a spread of 10% of r²SCAN's value.", "in r²SCAN": {"guest's nearest atoms' distances, Å": {"N": [2.16, 2.17, 2.17, 2.59, 2.59, 2.59], "Nb": [2.59]}, "guest's Bader charge, e": 0.09, "guest's Bader volume, Å³": 14.7, "guest's moment, μB": 0.0, "relaxation volume, Å³": 0.0, "those distances in the perfect crystal, Å": {"N": [2.23, 2.23, 2.23, 2.23, 2.23, 2.23], "Nb": [2.88, 2.88]}, "guest's distance from the site, Å": 0.29, "largest move of a host atom, Å": 0.16, "strain energy of the fixed cell, eV": 0.0, "atoms around the guest (x y z from it, Å)": "N 1.57 -0.90 -1.19; N -1.57 -0.90 -1.19; N 0.00 1.82 -1.19; N 1.59 -0.91 1.82; N -1.60 -0.91 1.82; Nb 0.00 0.01 -2.59; N 0.00 1.85 1.82; Nb 1.48 -2.51 0.30; Nb -1.48 -2.51 0.30; Nb 2.92 -0.02 0.30; Nb -2.92 -0.02 0.30; Nb 1.44 2.55 0.30; Nb -1.44 2.55 0.30; Nb 0.00 0.01 3.06"}}, "on the N site": {"solution energy, eV": {"against pure N": {"r²SCAN": 8.86, "PBEsol": 8.94, "RPBE": 7.88, "optB86b-vdW": 8.77}, "Nb-rich": {"r²SCAN": 6.2, "PBEsol": 6.28, "RPBE": 5.97, "optB86b-vdW": 6.1}, "N-rich": {"r²SCAN": 8.86, "PBEsol": 8.94, "RPBE": 7.88, "optB86b-vdW": 8.77}}, "agreement": "r²SCAN, PBEsol, RPBE and optB86b-vdW put its value against pure N from 7.88 to 8.94 eV, a spread of 12% of r²SCAN's value.", "in r²SCAN": {"guest's nearest atoms' distances, Å": {"Nb": [2.39, 2.39, 2.39, 2.39, 2.39, 2.39], "N": [2.93, 2.94, 3.0, 3.0, 3.0, 3.0, 3.0, 3.0]}, "guest's Bader charge, e": -0.97, "guest's Bader volume, Å³": 15.0, "guest's moment, μB": 0.0, "relaxation volume, Å³": 14.8, "those distances in the perfect crystal, Å": {"Nb": [2.23, 2.23, 2.23, 2.23, 2.23, 2.23], "N": [2.88, 2.88]}, "guest's distance from the site, Å": 0.0, "largest move of a host atom, Å": 0.16, "strain energy of the fixed cell, eV": 0.16, "atoms around the guest (x y z from it, Å)": "Nb 1.60 0.92 1.51; Nb 0.00 -1.84 1.51; Nb -1.60 0.92 1.51; Nb 0.00 -1.84 -1.52; Nb 1.60 0.92 -1.52; Nb -1.60 0.92 -1.52; N 0.00 0.00 2.93; N 0.00 0.00 -2.94; N 1.47 -2.62 0.00; N 3.00 0.03 0.00; N -1.48 -2.62 0.00; N 1.53 2.59 0.00; N -3.00 0.03 0.00; N -1.53 2.59 0.00"}}, "added, as an interstitial": {"solution energy, eV": {"r²SCAN": 10.0, "PBEsol": 10.08, "RPBE": 9.56, "optB86b-vdW": 9.94}, "agreement": "r²SCAN, PBEsol, RPBE and optB86b-vdW put it from 9.56 to 10.08 eV, a spread of 5% of r²SCAN's value.", "in r²SCAN": {"form": "The guest lies off the sites, 1.52 Å from the nearest.", "guest's nearest atoms' distances, Å": {"N": [1.93, 2.0, 2.1], "Nb": [2.31, 2.31, 2.45, 2.45]}, "guest's Bader charge, e": -0.53, "guest's Bader volume, Å³": 12.9, "guest's moment, μB": 0.0, "relaxation volume, Å³": 22.8, "atoms around the guest (x y z from it, Å)": "N 1.27 1.45 0.00; N -0.41 -1.96 0.00; N -1.89 0.90 0.00; Nb 1.35 -1.02 1.58; Nb 1.35 -1.02 -1.58; Nb -0.21 1.92 -1.50; Nb -0.21 1.92 1.50; Nb -1.82 -0.89 -1.47; Nb -1.82 -0.89 1.47; N 2.72 -1.73 0.00; N 1.26 0.89 -2.90; N 1.26 0.89 2.90; N -0.24 -1.72 -2.90; N -0.24 -1.72 2.90; N -1.73 0.88 -2.88; N -1.73 0.88 2.88", "strain energy of the fixed cell, eV": 0.39}}}, "compared": {"Nb-rich": {"lowest of these sites": {"r²SCAN": "Nb site", "PBEsol": "Nb site", "RPBE": "Nb site", "optB86b-vdW": "Nb site"}, "each route's highest saddle over the guest on its lowest site, eV": {"as an interstitial": {"r²SCAN": 8.34, "PBEsol": 8.52, "RPBE": 8.08, "optB86b-vdW": 8.31}, "by Nb vacancies": {"r²SCAN": 5.55, "PBEsol": 5.88, "RPBE": 5.0, "optB86b-vdW": 5.83}, "by N vacancies": {"r²SCAN": 6.88, "PBEsol": 6.83, "RPBE": 6.51, "optB86b-vdW": 6.71}}, "lowest of these routes": {"r²SCAN": "by Nb vacancies", "PBEsol": "by Nb vacancies", "RPBE": "by Nb vacancies", "optB86b-vdW": "by Nb vacancies"}}, "N-rich": {"lowest of these sites": {"r²SCAN": "Nb site", "PBEsol": "Nb site", "RPBE": "Nb site", "optB86b-vdW": "Nb site"}, "each route's highest saddle over the guest on its lowest site, eV": {"as an interstitial": {"r²SCAN": 11.0, "PBEsol": 11.18, "RPBE": 9.99, "optB86b-vdW": 10.98}, "by Nb vacancies": {"r²SCAN": 2.89, "PBEsol": 3.22, "RPBE": 3.09, "optB86b-vdW": 3.16}, "by N vacancies": {"r²SCAN": 14.85, "PBEsol": 14.81, "RPBE": 12.24, "optB86b-vdW": 14.72}}, "lowest of these routes": {"r²SCAN": "by Nb vacancies", "PBEsol": "by Nb vacancies", "RPBE": "by Nb vacancies", "optB86b-vdW": "by Nb vacancies"}}}, "notes_on_the_results": {"doubts": ["The route by N vacancies has doubts, which its own record lists."]}, "run_times": ["r²SCAN relaxation of the perfect supercell, in our DFT code (128 atoms): 78 s on 16 vCPUs (AMD EPYC).", "r²SCAN single points at the full cutoff, on the fine mesh with a search for lower electronic states, and on the coarse mesh, in our DFT code (128 atoms): 542 s on 16 vCPUs (AMD EPYC).", "single points in PBEsol, RPBE, optB86b-vdW, in our DFT code (128 atoms): 111 s on 8 vCPUs (AMD EPYC).", "relaxations of a reference crystal or molecule in each functional, in our DFT code, 8 runs (1 to 2 atoms): 7 to 19 s each on 8 vCPUs (AMD EPYC).", "a search for single sites' forms with the learned potential PET-OMat-S 1.0, which only proposes structures, 2 runs (128 atoms): 49 to 66 s each on 4 vCPUs (Intel Xeon).", "r²SCAN relaxations of one site, in our DFT code, 2 runs (128 atoms): 209 to 424 s each on 8 vCPUs (AMD EPYC 9755, Intel Xeon 6975P-C).", "r²SCAN single points at the full cutoff, on the fine mesh with a search for lower electronic states, and on the coarse mesh, in our DFT code, 5 runs (128 to 129 atoms): 31 to 46 s each on one H100.", "single points in PBEsol, RPBE, optB86b-vdW, in our DFT code, 3 runs (128 to 129 atoms): 12 to 20 s each on one H100.", "a search for forms and paths with the learned potential PET-OMat-S 1.0, which only proposes structures (129 atoms): 2,270 s on 8 vCPUs (AMD EPYC).", "a stretch of the search for the lowest path, which is many r²SCAN relaxations and elastic bands, in our DFT code (129 atoms): 201 s on one H100."]}